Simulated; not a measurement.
{"formula": "Sm2Re3Si5", "space_group": "P4/mnc", "property": "orbital make-up of the electronic states", "method": {"name": "r²SCAN, with Löwdin's projections of the states", "program": "our DFT code", "known_error": "In our tests on 61 crystals, our DFT code and VASP agreed within 0.05 eV on a centre and 1 point on a share nine times in ten, but another choice of orbitals often changes a share by 10 to 60% of itself, and typically moves a centre by 0.1 eV, or by 0.3 for an early metal's d and 0.7 for a metal's p."}, "notes": ["Our DFT code projects the states on free atoms' orbitals, made orthogonal by Löwdin's method, and our own script averages over energy, so counts and shares are approximate.", "A shell's centre is the mean energy of the middle 80% of its filled states, over all its element's atoms, and its marks are the means around their 10% and 90% points. Its count includes its share of the bonds, so a formally empty shell has one too.", "Energies are from the Fermi level, and states are counted down to −12 eV, or −17 for Sm 5d and Si 3p. A shell may have gaps between its marks, so its centre is a mean and needn't be a level. Weight in a distant band can pull a mark far out, and the centre too.", "Densities of states are of both spins, and are converged to about 5%, except beside narrow peaks and in dips. Those at the Fermi level are averaged over about 0.1 eV, so beside a steep edge they take in its tail.", "The rest of the states lies in shells that aren't named, such as most elements' outer s, or in no orbital, as between the atoms. Most metals' empty p shells aren't projected on, so their neighbours' counts and shares take in part of that weight.", "The d shell of Sm is wide enough to take in part of the neighbours' states, so its weight in the filled states and at the Fermi level can be too high.", "These states are calculated without spin–orbit coupling, which would split Re 5d.", "The remaining notes are on the crystal's structure and ground state.", "Sm is calculated as trivalent, with its 4f electrons held in the core, so their moment and levels are left out. Its PAW file is pslibrary's, regenerated with an added f projector that was set by agreement with VASP.", "The ground state's values with spin–orbit coupling are our DFT code's without it, plus the changes that VASP finds in r²SCAN, since our DFT code can't add it with our PAW files that hold 4f electrons in the core."], "values": {"filled_shells": {"Sm 5d": {"electrons_per_atom": 2.4, "centre_eV": -2.93, "lower_mark_eV": -7.7, "upper_mark_eV": -0.7}, "Re 5d": {"electrons_per_atom": 6.2, "centre_eV": -2.73, "lower_mark_eV": -6.1, "upper_mark_eV": -0.7}, "Si 3p": {"electrons_per_atom": 2.7, "centre_eV": -3.96, "lower_mark_eV": -8.0, "upper_mark_eV": -1.3}}, "states_at_the_fermi_level_per_eV_per_atom": 0.36, "mean_states_per_eV_per_atom_in_ranges_from_the_fermi_level": {"−1.5 to 0 eV": 0.58, "−0.3 to 0 eV": 0.36, "0 to 0.3 eV": 0.44, "0 to 1.5 eV": 0.36}, "shares_at_the_fermi_level_percent": {"Re 5d": 54, "Sm 5d": 20, "Si 3p": 17, "the rest": 9}, "states_at_the_fermi_level_per_eV_per_atom_of_its_element": {"Sm 5d": 0.36, "Re 5d": 0.64, "Si 3p": 0.12}}, "structure": {"cell": {"a": 10.979, "c": 5.622}, "sites": [["Sm", "8h", 0.0777, 0.2371, 0], ["Re", "4d", 0, 0.5, 0.25], ["Re", "8h", 0.3519, 0.625, 0], ["Si", "4e", 0, 0, 0.2593], ["Si", "8g", 0.1716, 0.6716, 0.25], ["Si", "8h", 0.1845, 0.4759, 0]], "relaxed_in": "r²SCAN", "starting_structure": "a calculated one from the Materials Project"}, "ground_state": {"method": "r²SCAN", "program": "our DFT code", "energy_above_hull_meV_per_atom": 0, "magnetic_order_without_4f_moments": "none"}, "notes_on_the_results": {"notes": ["Within 1.5 eV of the Fermi level the density of states, per eV and atom and averaged over about 0.1 eV, is highest (0.85) at −1.35 eV. Within 1.5 eV of the Fermi level it is lowest (0.17) at +1.35 eV."]}, "run_times": {"this_property": ["Our DFT code, r²SCAN single point with density of states (40 atoms, 112 k-points, 432-point k-mesh for the density of states): 2.1 min on 16 vCPUs (AMD EPYC)."]}}